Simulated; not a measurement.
{"formula": "PaHCl6", "space_group": "P-1", "property": "spin–orbit splittings at the band edges", "method": {"name": "r²SCAN with spin–orbit coupling", "program": "dft", "known_error": "In our tests on 11 semiconductors with no atom heavier than tellurium, r²SCAN's split-off energies were typically 5% under the measured ones (in Carrier and Wei, arXiv:cond-mat/0403409), while its gaps are usually too narrow, and its spin splittings have had only one test against measurement (Sakano et al., arXiv:1205.3005)."}, "notes": ["The bands, and so the gap, were made self-consistent with spin–orbit coupling, with no atom moved.", "The crystal has an inversion, which with time reversal keeps every level twofold, so no band's spins are split.", "Coordinates of k are in the reciprocal axes of the conventional cell.", "The remaining notes are on the crystal's structure and ground state.", "Few compounds of Pa have been made, so a missing competing phase is likelier than usual.", "Where empty 5f levels set the gap, that in r²SCAN+rVV10 can be far narrower than a hybrid functional's, and we haven't tested it against measurement.", "With spin–orbit coupling a gap in r²SCAN+rVV10 is usually too narrow, so it needn't be nearer the real one than the gap without."], "values": {"r²SCAN_gap_without_the_coupling_eV": 2.78, "r²SCAN_gap_with_the_coupling_eV": 2.6, "valence_top_at": "near k = (−0.25, 0.04, 0.33)", "conduction_bottom_at": "zone-boundary point k = (0, 0.5, 0)", "valence_spin_splitting_meV": 0, "valence_spin_splitting_coefficient_α_eV_Å": 0, "conduction_spin_splitting_meV": 0, "conduction_spin_splitting_coefficient_α_eV_Å": 0}, "structure": {"cell": {"a": 6.501, "b": 6.933, "c": 6.396, "alpha": 63.89, "beta": 59.55, "gamma": 61.17}, "sites": [["Pa", "1a", 0, 0, 0], ["H", "1c", 0, 0.5, 0], ["Cl", "2i", 0.0933, 0.7564, 0.389], ["Cl", "2i", 0.2217, 0.2822, 0.9241], ["Cl", "2i", 0.4129, 0.7584, 0.7505]], "relaxed_in": "r²SCAN+rVV10", "starting_structure": "a calculated one from the Alexandria database"}, "ground_state": {"method": "r²SCAN+rVV10", "program": "dft", "energy_above_hull_meV_per_atom": 29, "magnetic_order": "none"}, "notes_on_the_results": {"notes": ["Without the coupling, neither edge is a threefold level that lies clear of the other bands, so no split-off energy is given."]}, "run_times": {"this_property": ["r²SCAN single point (8 atoms, 48 k-points): 7 s on 4 vCPUs (Intel Xeon).", "r²SCAN single point (8 atoms, 210 k-points): 11 s on 16 vCPUs (Intel Xeon).", "r²SCAN single point with band energies (8 atoms, 48 k-points, bands at 198 k-points): 14 s on 16 vCPUs (Intel Xeon).", "r²SCAN single point with band energies, 2 runs (8 atoms, 48 k-points): 7 s (bands at 30 k-points) and 9 s (bands at 52 k-points) on 4 vCPUs.", "r²SCAN+SOC single point with band energies (8 atoms, 48 k-points, with a search for the band edges over many further k-points): 8 s on 16 vCPUs (AMD EPYC).", "Together these used 10 vCPU-minutes."]}}